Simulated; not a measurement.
{"step": "C2H2* → CHC* + H*", "face": "θ-CuAl₂(101)", "about": "Part of a network of reactions for the thermal atomic layer deposition of CuAl2 on itself. The slab was cut from the crystal at rev-vdW-DF2's lattice (a = 6.044, c = 4.870 Å), and is 6.3 Å thick, with its lowest 42% of atoms held and Al and Cu outermost. In rev-vdW-DF2 its surface energy is 20% above that of the lowest face that was tried, (001), at chemical potentials midway between those of the film's equilibria with its two neighbouring solids. In rev-vdW-DF2's tests of this slab with Cl, CO and an adatom, a finer k-mesh than the energies' moved an energy of adsorption by up to 0.03 eV (2.5%), a wider cell (where the site was the same) by 0.01 eV (1.1%), and more held layers by 0.11 eV (10.4%), where the percentages are of those energies' mean size. By rev-vdW-DF2's static energies this ending would take up more Al even at the film's Al-poor limit, so a lone fragment here binds to a face that would probably be partly covered. The film is taken to be this form of the crystal, though it may grow in another, or be amorphous.", "method": "Plane-wave PAW DFT in our DFT code. rev-vdW-DF2 made the structures and vibrations, from starts that learned potentials proposed, and r²SCAN+rVV10, optB88-vdW and RPBE are single points on those structures. optB88-vdW is close kin to rev-vdW-DF2, so their agreement shows little, and RPBE has no dispersion, so it binds large fragments too weakly. A star marks what is adsorbed. Each fragment is alone in its cell on a clean face, where a film that grows is crowded and rough. Energies are electronic, with no zero-point energy unless they say so. The slab is Al48Cu24, with its lowest 30 atoms held, in a cell of 1.41 nm² by 22.5 Å, with a dipole correction. Its k-mesh is 2×2 shifted for structures and 3×3 shifted for energies, which are extrapolated from a Gaussian smearing of 0.2 eV. Each energy had a search for lower electronic states. rev-vdW-DF2's also tested for a magnet, and the other methods have spin only where it found one. Wavenumbers are with the slab held still, so by the reduced mass the stretch of a bond to one of its atoms is too low, by up to about half where that atom is much the lighter. Reactants and products are each at their lowest found, and apart, from runs that aren't among those timed here. Free molecules and solids were relaxed in rev-vdW-DF2 too, in cells and meshes of their own, and each method has one cutoff for them and the slab. Atoms count as bonded within 1.22 times the sum of their covalent radii plus 0.1 Å, and hollows of different stacking aren't told apart.", "search": "The learned potential PET-MAD began 18 scans and 40 guesses with the bonds half made, and refined the lowest, which it also tried at 24 other places. Another learned potential climbed from 32 copies of the lowest tops. DFT tried 2 of the lowest paths, and a lower one may exist. Moves between sites and conformers are taken to be faster than the step. One calculator jumped between all these structures, which is the likely cause of any warning on its trajectory's energy.", "known_errors": ["Against 15 barriers of small molecules on Ru, Rh, Ir and NiAl, derived from measurements (three are those of functionals that match molecular beams, one of them RPBE), the mean absolute error was 0.41 eV (46% of the mean size) in rev-vdW-DF2, 0.50 (55%) in r²SCAN+rVV10, 0.35 (39%) in optB88-vdW and 0.16 (18%) in RPBE. On average rev-vdW-DF2 put the 7 from the gas 0.56 eV (77%) too low, the 5 splittings on the surface 0.29 eV (31%) too low and the 3 recombinations 0.28 eV (22%) too high. In rev-vdW-DF2, 29 differences between them of over 0.2 eV (0.87 on average) were 58% off, and 86% had the right sign. So rev-vdW-DF2 missed our pass mark (0.2 eV and 25%, with differences under 50% off and 85% right in sign). RPBE met it. Trends between faces are barely tested. No measured case had a halogen, a precursor or a large ligand, or was on Mo or a silicide.", "A random 162 steps were searched again on PET-MAD alone, about three times as hard and from another seed. In rev-vdW-DF2 its top was over 0.1 eV lower (about 14% of a typical barrier) in 24, and that much higher in 11. Only 10 of the lower ones were converged saddles that lead to the products, and those were at most 0.5 eV lower.", "As a test of the program alone, VASP made r²SCAN+rVV10 single points on the same structures for 1099 steps of smaller fragments without spin. Its barriers differed from our DFT code's by a mean 0.004 eV (0.6% of their mean size), and by at most 0.03."], "outcome": "The top is a saddle that was converged on DFT's forces, with a negative curvature along its mode. DFT relaxations from its two sides gave the structures before and after it. Those could stop at 0.05 eV/Å, so either may be a shelf and no true minimum.", "top_above_the_reactants_eV": {"rev-vdW-DF2": 1.78, "r²SCAN+rVV10": 1.85, "optB88-vdW": 1.8, "RPBE": 1.85, "range": "0.07 eV, 4% of their mean size (0.07 eV without RPBE)"}, "top_above_the_free_molecule_eV": {"rev-vdW-DF2": -0.23, "r²SCAN+rVV10": -0.39, "optB88-vdW": -0.23, "RPBE": 0.4, "range": "0.79 eV, 253% of their mean size (0.16 eV without RPBE)", "signs": "differ, but only by RPBE's"}, "reaction_energy_eV": {"rev-vdW-DF2": 0.69, "r²SCAN+rVV10": 0.56, "optB88-vdW": 0.73, "RPBE": 0.9, "range": "0.34 eV, 47% of their mean size (0.17 eV without RPBE)", "signs": "agree"}, "rates": {"about": "By transition-state theory, at kT/h over the highest in free energy of the top and the two sides, with no tunnelling, diffusion or count of equivalent paths. Where two fragments meet, a constant is per site, and is to be multiplied by both coverages. The adsorbate's atoms vibrate harmonically on a rigid slab, with imaginary modes and those under 50 cm⁻¹ raised to that, which understates the entropy of what is loosely bound.", "°C": [200, 300, 400], "forward": {"rev-vdW-DF2_zero_point_change_to_the_top_eV": -0.2, "rev-vdW-DF2_prefactor_over_the_top_at_300_°C_per_s": "1.5e+13", "log10_rate_constant_per_s": {"rev-vdW-DF2": [-3.7, -0.7, 1.5], "r²SCAN+rVV10": [-4.5, -1.3, 0.9], "optB88-vdW": [-3.9, -0.8, 1.3], "RPBE": [-4.5, -1.3, 0.9], "range": [0.8, 0.6, 0.6], "range_without_RPBE": [0.8, 0.6, 0.6]}}, "backward": {"rev-vdW-DF2_zero_point_change_to_the_top_eV": -0.06, "rev-vdW-DF2_prefactor_over_the_top_at_300_°C_per_s": "1.5e+13", "log10_rate_constant_per_s": {"rev-vdW-DF2": [2.1, 4.1, 5.5], "r²SCAN+rVV10": [0.0, 2.3, 4.0], "optB88-vdW": [2.3, 4.3, 5.6], "RPBE": [3.6, 5.3, 6.5], "range": [3.6, 3.0, 2.5], "range_without_RPBE": [2.3, 2.0, 1.6]}}, "from_the_gas": {"about": "Of an ideal gas that is trapped at every collision, and then either leaves or takes this step, on 15 sites a nm².", "collisions_per_site_and_s_at_10_Pa": [16000.0, 14000.0, 13000.0], "log10_chance_per_collision": {"rev-vdW-DF2": [-0.3, -0.6, -0.9], "r²SCAN+rVV10": [0.0, 0.0, -0.2], "optB88-vdW": [-0.3, -0.7, -1.0], "RPBE": [-6.6, -6.0, -5.6], "range": [6.6, 6.0, 5.4], "range_without_RPBE": [0.3, 0.7, 0.8]}}}, "in_rev-vdW-DF2": {"apart": {"C2H2*": "C to 1 Al and 1 Cu (×2)", "CHC*": "C to 3 Al; C to 2 Al and 1 Cu", "H*": "H to 1 Al and 1 Cu"}, "along_the_path": {"before": {"eV_against_the_top_on_the_structures_mesh": -1.73, "parting_C3–H4_Å": 1.1, "bonded": "C to 1 Al and 1 Cu (×2)"}, "top": {"eV_against_the_top_on_the_structures_mesh": 0.0, "parting_C3–H4_Å": 1.89, "bonded": "C to 1 Al and 1 Cu (×2); H to 1 Al"}, "after": {"eV_against_the_top_on_the_structures_mesh": -0.63, "parting_C3–H4_Å": 4.66, "bonded": "C to 1 Al and 1 Cu; C to 2 Al and 1 Cu; H to 1 Al and 1 Cu"}}, "at_the_top": {"bonds_to_the_slab_Å": {"C1–Al(s)": [2.08], "C1–Cu(s)": [2.18], "C3–Al(s)": [1.98], "C3–Cu(s)": [2.13], "H4–Al(s)": [1.71]}, "own_bonds_Å": {"C1–H2": 1.09, "C1–C3": 1.33}, "bader_charge_e": -1.83, "bader_charges_e": {"C1": -0.68, "H2": 0.09, "C3": -0.73, "H4": -0.51}, "work_function_eV": {"clean": 4.6, "with_it": 4.54}, "d_band_centre_of_the_bonded_atoms_when_clean_eV": -3.3, "largest_move_of_a_slab_atom_Å": 0.26, "wavenumbers_cm-1": "724i 226 261 347 387 428 601 713 899 1214 1460 3056", "structure_Å": "C1 0.00 0.00 1.42; H2 -0.47 -0.34 2.35; C3 1.26 -0.11 1.00; H4 2.15 -1.75 1.27; Cu(s) 0.09 -1.21 -0.40; Al(s) -1.05 1.09 0.00; Al(s) 2.34 0.50 -0.54; Al(s) 2.01 -2.89 0.00"}}, "notes": ["No barrier was sought between the gas and its adsorbed state."], "run_times": ["a search for a fragment's poses with the learned potential PET-MAD (76 atoms): 263 s on 16 vCPUs (Intel Xeon).", "a search for a step's saddles with the learned potential PET-MAD (76 atoms): 1,012 s on 16 vCPUs (Intel Xeon).", "rev-vdW-DF2 search for a saddle and its ends in our DFT code, with the learned potential PET-MAD choosing the steps (76 atoms): 629 s on 16 vCPUs (AMD EPYC).", "rev-vdW-DF2 relaxation of a slab in our DFT code (72 atoms): 53 s on 16 vCPUs (Intel Xeon).", "rev-vdW-DF2 single point on a slab in our DFT code, with a search for lower electronic states, 3 runs (72 to 76 atoms): 18 to 678 s each on 16 vCPUs (AMD EPYC, Intel Xeon).", "r²SCAN+rVV10 single point on a slab in our DFT code, with a search for lower electronic states, 2 runs (72 to 76 atoms): 152 to 204 s each on 16 vCPUs (Intel Xeon).", "optB88-vdW single point on a slab in our DFT code, with a search for lower electronic states, 2 runs (72 to 76 atoms): 28 to 40 s each on 16 vCPUs (AMD EPYC).", "RPBE single point on a slab in our DFT code, with a search for lower electronic states, 2 runs (72 to 76 atoms): 21 to 35 s each on 16 vCPUs (AMD EPYC).", "searches for saddles and their ends with a learned potential, and not DFT (76 atoms): 35 s on one shared H100.", "rev-vdW-DF2 force constants of an adsorbate by finite differences in our DFT code (76 atoms): 343 s on 16 vCPUs (Intel Xeon)."]}